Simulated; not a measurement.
{"formula": "KNa4Cu3F12", "space_group": "Im-3", "property": "relaxed structure and formation energy", "method": {"name": "r²SCAN", "program": "dft", "known_error": "On oxides and halides in our tests, it missed measured formation enthalpies by 0.07 eV per atom and volumes by 1% on average. Its competing phases and elements may have used any of our builds. Put on one zero, their energies agreed within 0.13 meV per atom in nine of ten, but about one magnetic run in fifty ended in another state."}, "notes": ["A learned potential took the relaxation's first steps, and DFT finished it. No distortion of lower symmetry was looked for, except any that an order of spins or orbitals brings, so the crystal may be unstable against one.", "The hull is built from a list of measured and predicted phases of these elements, in the same method. Most of those were relaxed by a learned potential and then loosely by DFT, which in a few left the potential's cell as it was.", "In our tests the cohesive energies of 22 transition metals missed by 0.4 eV per atom on average, and a compound carries its elements' errors in proportion.", "The states at the Fermi level are averaged over about 0.1 eV.", "The formation energy is relative to bcc K, bcc Na, fcc Cu and F₂ molecules.", "Our list of phases has no other structure of this formula, so none was compared.", "Without a U, r²SCAN can turn an insulating oxide or halide with moments into a metal.", "r²SCAN can give a metal moments that are too large, or that the real one lacks, and can choose the wrong order."], "caution": "Some of these results are doubtful; see the notes after them.", "values": {"formation_energy_eV_per_atom": -2.394, "energy_above_hull_meV_per_atom": 52, "cohesive_energy_eV_per_atom": 3.76, "band_gap_eV": 0.0, "states_at_fermi_level_per_eV_per_atom": 0.76, "unenhanced_sommerfeld_coefficient_mJ_per_K2_per_mol_of_atoms": 1.8, "density_g_per_cm3": 3.53, "volume_Å3_per_atom": 12.93, "magnetic_order": "ferromagnetic", "kind_of_order_is_decided_in_this_method": false, "net_moment_μB_per_formula_unit": 2.0, "dimensions_of_bonding": 3, "is_polar": false, "nearest_neighbours_Å": {"Cu–F": 1.84, "Na–F": 2.24, "K–F": 2.97}, "neighbours": {"K": "12 F at 2.97 Å [distorted KF₁₂ icosahedron]", "Na": "6 F at 2.24 Å [NaF₆ octahedron, angles 86 to 94°]", "Cu": "4 F at 1.84 Å [CuF₄ square]", "F": "1 Cu at 1.84 Å, 2 Na at 2.24 Å and 1 K at 2.97 Å"}, "shortest_distances_of_other_pairs_Å": {"K–Na": 3.48, "Na–Cu": 3.48}, "lowest_mixture_of_other_formulas": [{"formula": "Na3CuF6", "space_group": "P2_1/c", "share_of_atoms": 0.375, "formation_energy_eV_per_atom": -2.532, "structure_is_from": "the Materials Project"}, {"formula": "NaCuF3", "space_group": "P-1", "share_of_atoms": 0.375, "formation_energy_eV_per_atom": -2.317, "structure_is_from": "the Materials Project"}, {"formula": "K4NaCu3F12", "space_group": "Im-3m", "share_of_atoms": 0.25, "formation_energy_eV_per_atom": -2.511, "structure_is_from": "Alexandria"}], "energy_above_that_mixture_meV_per_atom": 52}, "structure": {"cell": {"a": 8.027}, "sites": [["K", "2a", 0, 0, 0], ["Na", "8c", 0.25, 0.25, 0.25], ["Cu", "6b", 0, 0.5, 0.5], ["F", "24g", 0, 0.1582, 0.3343]], "relaxed_in": "r²SCAN", "before_relaxation": {"source": "a calculated one from the Alexandria database", "space_group": "Im-3", "cell": {"a": 8.194}, "sites": [["K", "2a", 0, 0, 0], ["Na", "8c", 0.25, 0.25, 0.25], ["Cu", "6b", 0, 0.5, 0.5], ["F", "24g", 0, 0.1566, 0.3344]]}}, "notes_on_the_results": {"notes": ["Through its 6 F, Na shares corners with 6 Na (Na–F–Na 127°) and 6 Cu. Through its 4 F, Cu shares corners with 8 Na. That count leaves out K.", "The magnetic order is undecided, since the lowest states are too close to rank with confidence.", "Any gap is under 0.05 eV. Its Fermi level lies less than 0.1 eV above a gap of about 0.8 eV, with 2 electrons between them for every 20 atoms, and less than 0.1 eV below a gap of about 1.7 eV, with 1 hole between them for every 20 atoms. A functional without exact exchange, or a high symmetry, can spread out a carrier that the real crystal traps."]}, "run_times": {"relaxation_and_ground_state": ["The learned potential PET-MAD, first guess at the structure, which DFT may not use (20 atoms): 13 s on 4 vCPUs (AMD EPYC).", "r²SCAN single point, 4 runs (20 atoms): from 12 s (5×5×5 k-mesh, light settings) to 25 s (108 k-points, spin-polarised, light settings) on 4 vCPUs (Intel Xeon), summing to 73 s.", "r²SCAN single point, 7 runs (spin-polarised): from 6 s to 76 s (both of those: 20 atoms, 432 k-points) on 16 vCPUs, summing to 3.1 min.", "r²SCAN relaxation (20 atoms, 6×6×6 k-mesh, spin-polarised, 4 steps): 20 s on 16 vCPUs (Intel Xeon).", "r²SCAN single point with band energies, 2 runs (20 atoms, 432 k-points, spin-polarised): 18 s (bands at 18 k-points) and 39 s (bands at 57 k-points) on 16 vCPUs (Intel Xeon).", "Together these used 76 vCPU-minutes."]}}